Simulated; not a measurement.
{"formula": "SrCa5Se6", "space_group": "C2/m", "property": "infrared spectrum", "method": {"name": "r²SCAN+rVV10, from the harmonic vibrations at Γ and the Born charges, with the response to a field in r²SCAN", "program": "dft", "known_error": "In our tests of r²SCAN on 200 measured infrared and Raman lines of 41 crystals, half of the frequencies were within 1.6% and nine in ten within 7%, soft ones worst, but no intensity was compared with a measurement."}, "notes": ["By symmetry, the optical modes are 7Ag + 8Bg, seen in Raman spectra alone; and 7Au + 11Bu, seen in infrared spectra alone.", "Only a few kinds of bond are examined in naming a mode's motion, so it may also stretch others.", "The lines are at their harmonic, transverse frequencies. Stability away from Γ wasn't calculated. Intensities are areas, averaged over directions and for a mole of the formula as it's written. A relative one has the largest as 100, and is null where symmetry forbids the line. Brackets give the direction of the field that is absorbed. Only the main shares of the kinetic energy are given.", "The remaining notes are on the crystal's structure and ground state.", "The gap in r²SCAN+rVV10 is typically 20 to 30% too narrow, by our tests."], "caution": "Some of these results are doubtful; see the notes after them.", "structure": {"cell": {"a": 7.308, "b": 12.658, "c": 7.307, "beta": 109.48}, "sites": [["Sr", "2a", 0, 0, 0], ["Ca", "2d", 0, 0.5, 0.5], ["Ca", "4g", 0, 0.333, 0], ["Ca", "4h", 0, 0.1658, 0.5], ["Se", "4i", 0.256, 0, 0.7452], ["Se", "8j", 0.2447, 0.3295, 0.7458]], "relaxed_in": "r²SCAN+rVV10", "starting_structure": "a calculated one from the Alexandria database"}, "values": {"infrared_active_lines": 18, "strongest_line_cm-1": 179, "its_intensity_km_per_mol": 966, "total_intensity_km_per_mol": 3376, "highest_polar_longitudinal_frequency_cm-1": 264, "lines": [{"frequency_cm-1": 102, "symmetry": "Bu (⊥ b)", "relative_intensity": 2, "raman_active": false, "kinetic_energy": "Se 53%, Sr 40%"}, {"frequency_cm-1": 105, "symmetry": "Bu (⊥ b)", "relative_intensity": 2, "raman_active": false, "kinetic_energy": "Se 58%, Sr 32%"}, {"frequency_cm-1": 105, "symmetry": "Au (∥ b)", "relative_intensity": 1, "raman_active": false, "kinetic_energy": "Se 59%, Sr 30%"}, {"frequency_cm-1": 113, "symmetry": "Bg", "relative_intensity": null, "raman_active": true, "kinetic_energy": "Se 86%"}, {"frequency_cm-1": 114, "symmetry": "Bg", "relative_intensity": null, "raman_active": true, "kinetic_energy": "Se 75%, Ca 25%"}, {"frequency_cm-1": 114, "symmetry": "Ag", "relative_intensity": null, "raman_active": true, "kinetic_energy": "Se 87%"}, {"frequency_cm-1": 115, "symmetry": "Bu (⊥ b)", "relative_intensity": 0, "raman_active": false, "kinetic_energy": "Se 84%, Ca 15%"}, {"frequency_cm-1": 117, "symmetry": "Bg", "relative_intensity": null, "raman_active": true, "kinetic_energy": "Se 83%, Ca 17%"}, {"frequency_cm-1": 122, "symmetry": "Ag", "relative_intensity": null, "raman_active": true, "kinetic_energy": "Se 92%"}, {"frequency_cm-1": 127, "symmetry": "Bg", "relative_intensity": null, "raman_active": true, "kinetic_energy": "Se 84%, Ca 16%"}, {"frequency_cm-1": 131, "symmetry": "Au (∥ b)", "relative_intensity": 0, "raman_active": false, "kinetic_energy": "Se 83%, Sr 15%"}, {"frequency_cm-1": 140, "symmetry": "Au (∥ b)", "relative_intensity": 3, "raman_active": false, "kinetic_energy": "Se 83%"}, {"frequency_cm-1": 143, "symmetry": "Ag", "relative_intensity": null, "raman_active": true, "kinetic_energy": "Se 95%"}, {"frequency_cm-1": 143, "symmetry": "Bu (⊥ b)", "relative_intensity": 2, "raman_active": false, "kinetic_energy": "Ca 44%, Sr 34%, Se 22%", "motion": "stretches Sr–Se"}, {"frequency_cm-1": 147, "symmetry": "Au (∥ b)", "relative_intensity": 0, "raman_active": false, "kinetic_energy": "Ca 56%, Se 32%"}, {"frequency_cm-1": 148, "symmetry": "Ag", "relative_intensity": null, "raman_active": true, "kinetic_energy": "Se 97%"}, {"frequency_cm-1": 153, "symmetry": "Bu (⊥ b)", "relative_intensity": 1, "raman_active": false, "kinetic_energy": "Ca 38%, Se 35%, Sr 27%", "motion": "stretches Sr–Se and Ca–Se"}, {"frequency_cm-1": 158, "symmetry": "Bu (⊥ b)", "relative_intensity": 13, "raman_active": false, "kinetic_energy": "Ca 63%, Se 23%"}, {"frequency_cm-1": 161, "symmetry": "Ag", "relative_intensity": null, "raman_active": true, "kinetic_energy": "Se 96%"}, {"frequency_cm-1": 163, "symmetry": "Bg", "relative_intensity": null, "raman_active": true, "kinetic_energy": "Ca 80%, Se 20%", "motion": "stretches Ca–Se"}, {"frequency_cm-1": 173, "symmetry": "Bg", "relative_intensity": null, "raman_active": true, "kinetic_energy": "Ca 80%, Se 20%", "motion": "stretches Ca–Se"}, {"frequency_cm-1": 175, "symmetry": "Au (∥ b)", "relative_intensity": 87, "raman_active": false, "kinetic_energy": "Ca 65%, Se 32%", "motion": "stretches Ca–Se"}, {"frequency_cm-1": 176, "symmetry": "Bu (⊥ b)", "relative_intensity": 95, "raman_active": false, "kinetic_energy": "Ca 71%, Se 29%", "motion": "stretches Ca–Se"}, {"frequency_cm-1": 179, "symmetry": "Bu (⊥ b)", "relative_intensity": 100, "raman_active": false, "kinetic_energy": "Ca 63%, Se 33%", "motion": "stretches Ca–Se"}, {"frequency_cm-1": 180, "symmetry": "Au (∥ b)", "relative_intensity": 0, "raman_active": false, "kinetic_energy": "Ca 42%, Se 37%, Sr 21%"}, {"frequency_cm-1": 185, "symmetry": "Bg", "relative_intensity": null, "raman_active": true, "kinetic_energy": "Ca 74%, Se 26%", "motion": "stretches Ca–Se"}, {"frequency_cm-1": 186, "symmetry": "Ag", "relative_intensity": null, "raman_active": true, "kinetic_energy": "Ca 73%, Se 27%", "motion": "stretches Ca–Se"}, {"frequency_cm-1": 191, "symmetry": "Bu (⊥ b)", "relative_intensity": 2, "raman_active": false, "kinetic_energy": "Ca 62%, Se 23%", "motion": "stretches Ca–Se"}, {"frequency_cm-1": 198, "symmetry": "Au (∥ b)", "relative_intensity": 24, "raman_active": false, "kinetic_energy": "Ca 86%", "motion": "stretches Ca–Se"}, {"frequency_cm-1": 208, "symmetry": "Bu (⊥ b)", "relative_intensity": 14, "raman_active": false, "kinetic_energy": "Ca 81%, Se 15%", "motion": "stretches Ca–Se"}, {"frequency_cm-1": 208, "symmetry": "Bg", "relative_intensity": null, "raman_active": true, "kinetic_energy": "Ca 94%", "motion": "stretches Ca–Se"}, {"frequency_cm-1": 211, "symmetry": "Ag", "relative_intensity": null, "raman_active": true, "kinetic_energy": "Ca 93%", "motion": "stretches Ca–Se"}, {"frequency_cm-1": 248, "symmetry": "Bu (⊥ b)", "relative_intensity": 2, "raman_active": false, "kinetic_energy": "Ca 95%", "motion": "stretches Ca–Se"}]}, "ground_state": {"method": "r²SCAN+rVV10", "program": "dft", "energy_above_hull_meV_per_atom": 8, "magnetic_order": "none"}, "notes_on_the_results": {"notes": ["The second strongest line, at 176 cm⁻¹, is 95% as strong as the strongest, so a small error could make them change places.", "The Born charges, as means over directions and each element's atoms, are 2.36 for Sr, 2.33 for Ca and −2.33 for Se."]}, "run_times": {"this_property": ["r²SCAN+rVV10 finite-difference Γ-point phonons with their ground state (12 atoms, 36 k-points): 65 s on 16 vCPUs (AMD EPYC).", "r²SCAN DFPT permittivity and Born charges with their ground state (12 atoms, 36 k-points, further k-points of its own for the field's response): 31 s on 16 vCPUs (AMD EPYC).", "Together these used 26 vCPU-minutes."]}}